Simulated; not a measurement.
{"formula": "Cs3Li2PuBr8", "space_group": "P-3m1", "property": "Bader charges", "method": {"name": "r²SCAN+U (U = 1 eV on Pu), with Bader's analysis of the density", "program": "our DFT code", "known_error": "In our tests on over 100 crystals, our DFT code's and VASP's mean charges of an element differed by 0.01 e in the median, and by about 0.3 e at most, in perchlorates, where our DFT code's match a calculation with all the electrons."}, "notes": ["Sites are numbered by element in the order of the structure's list, and are given only where an element's atoms differ by 0.05 e or more.", "A Bader charge is not an oxidation state: in a salt it's usually smaller, and in an alloy it also counts how the atoms share the space.", "Our own script averages the atoms' charges, and gives any maximum of the density on a bond between two like atoms of a non-metal or metalloid to those atoms.", "The values leave out spin–orbit coupling.", "The remaining notes are on the crystal's structure and ground state.", "r²SCAN+U can choose the wrong magnetic order, or give one to a crystal that really has none."], "caution": "The crystal's structure or ground state is in some doubt; see the notes after the results.", "structure": {"cell": {"a": 7.841, "c": 10.161}, "sites": [["Cs", "1a", 0, 0, 0], ["Cs", "2d", "1/3", "2/3", 0.361], ["Li", "2d", "1/3", "2/3", 0.7983], ["Pu", "1b", 0, 0, 0.5], ["Br", "2d", "1/3", "2/3", 0.0284], ["Br", "6i", 0.1677, 0.8323, 0.6705]], "relaxed_in": "r²SCAN+U (U = 1 eV on Pu)", "starting_structure": "a calculated one from the Alexandria database"}, "values": {"mean_charges_e": {"Cs": 0.87, "Li": 0.9, "Pu": 1.93, "Br": -0.79}, "charges_of_unlike_sites_e": {"Cs1": 0.91, "Cs2": 0.86, "Br1": -0.88, "Br2": -0.77}, "mean_basin_volumes_Å3": {"Cs": 42.5, "Li": 3.9, "Pu": 21.0, "Br": 46.7}}, "ground_state": {"method": "r²SCAN+U", "program": "our DFT code", "energy_above_hull_meV_per_atom": 61, "magnetic_order": "ferromagnetic", "kind_of_order_is_decided_in_this_method": false}, "notes_on_the_results": {"notes": ["The remaining notes are on the crystal's structure and ground state.", "The ground state's moments on plutonium are the spins alone, without the orbital moments that spin–orbit coupling brings. The real moments on plutonium, and their order, may be quite different, or they may vanish.", "The magnetic order is undecided, since the lowest states are too close to rank with confidence. The spins lie 7.8 Å or more apart and hardly couple, so they would be paramagnetic at all but the lowest temperatures."]}, "run_times": {"this_property": ["Our DFT code, r²SCAN+U single point with Bader charges (14 atoms, 96 k-points, spin-polarised): 71 s on 16 vCPUs (Intel Xeon)."]}}